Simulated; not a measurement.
{"formula": "Pb2UCl8", "space_group": "C2/m", "property": "Bader charges", "method": {"name": "r²SCAN+rVV10, with Bader's analysis of the density", "program": "our DFT code", "known_error": "In our tests on over 100 crystals, our DFT code's and VASP's mean charges of an element differed by 0.01 e in the median, and by about 0.3 e at most, in perchlorates, where our DFT code's match a calculation with all the electrons."}, "notes": ["A Bader charge is not an oxidation state: in a salt it's usually smaller, and in an alloy it also counts how the atoms share the space.", "Our own script averages the atoms' charges, and gives any maximum of the density on a bond between two like atoms of a non-metal or metalloid to those atoms.", "The values leave out spin–orbit coupling.", "The remaining notes are on the crystal's structure and ground state.", "A partly filled 5f shell has several states in r²SCAN, and a calculation can end in one that is up to 0.1 eV per atom above the lowest, with another gap and another ranking of the magnetic orders. In our tests against measurement, r²SCAN bound uranium's fluorides and chlorides too strongly, by 0.06 to 0.24 eV per atom, and most at its highest valences.", "The ground state's moments on uranium are the spins alone, without the orbital moments that spin–orbit coupling brings. The real moments on uranium, and their order, may be quite different, or they may vanish.", "r²SCAN+rVV10 can choose the wrong magnetic order, or give one to a crystal that really has none."], "caution": "The crystal's structure or ground state is in some doubt; see the notes after the results.", "values": {"mean_charges_e": {"Pb": 1.38, "U": 2.4, "Cl": -0.65}, "mean_basin_volumes_Å3": {"Pb": 23.8, "U": 19.1, "Cl": 32.0}}, "structure": {"cell": {"a": 12.155, "b": 9.11, "c": 6.19, "beta": 108.12}, "sites": [["Pb", "4i", 0.3464, 0, 0.5883], ["U", "2a", 0, 0, 0], ["Cl", "4i", 0.1246, 0, 0.7355], ["Cl", "4i", 0.4171, 0, 0.2021], ["Cl", "8j", 0.15, 0.1955, 0.2474]], "relaxed_in": "r²SCAN+rVV10", "starting_structure": "a calculated one from the Alexandria database"}, "ground_state": {"method": "r²SCAN+rVV10", "program": "our DFT code", "energy_above_hull_meV_per_atom": 55, "magnetic_order": "ferromagnetic", "kind_of_order_is_decided_in_this_method": false}, "notes_on_the_results": {"notes": ["The remaining notes are on the crystal's structure and ground state.", "The magnetic order is undecided, since the orders that were compared may have ended in different structures or states.", "r²SCAN puts the filled 5f levels of uranium too high and the empty ones too low, so the real gap may be much wider than r²SCAN's, as it was by 1.5 to 2 eV in our tests of three dioxides. The ground state leaves out spin–orbit coupling, which may narrow or close its gap."]}, "run_times": {"this_property": ["Our DFT code, r²SCAN+rVV10 single point with Bader charges (11 atoms, 126 k-points, spin-polarised): 4.7 min on 16 vCPUs (Intel Xeon)."]}}